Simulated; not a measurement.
{"formula": "Hf6Ni2N", "space_group": "C2/m", "property": "electric field gradients and quadrupole couplings", "method": {"name": "r²SCAN", "program": "our DFT code", "known_error": "In our tests on 74 crystals, 83 quadrupole couplings of various elements lay typically 10% from the measured ones, and within 25% four times in five, though small ones can be far off."}, "notes": ["The gradients are for atoms at rest. Vzz is the tensor's principal value of largest size. A coupling is the size of eQVzz/h, for the isotope's tabulated quadrupole moment Q (Stone, IAEA, INDC(NDS)-0833, 2021). A site's number counts its element's sites in the structure's order.", "Spin–orbit coupling is left out, which can move the gradients at and beside Hf. In our tests it moved some heavy elements' by next to nothing, and Bi's in Bi₂Se₃ by over half.", "The gradient at Ni is less sure than the known error says. In our repeats of gradients over 0.3 × 10²¹ V/m² that passed our other checks, our DFT code's and VASP's sizes differed by over a quarter at 17 of 48 sites of Ni and 12 of 44 of Ir, against 4% of all others."], "caution": "Some of these results are doubtful; see the notes after them.", "structure": {"cell": {"a": 10.872, "b": 3.263, "c": 8.742, "beta": 92.04}, "sites": [["Hf", "4i", 0.0698, 0, 0.2472], ["Hf", "4i", 0.3628, 0, 0.4395], ["Hf", "4i", 0.3686, 0, 0.0577], ["Ni", "4i", 0.2399, 0, 0.7524], ["N", "2a", 0, 0, 0]], "relaxed_in": "r²SCAN", "starting_structure": "a calculated one from the Alexandria database"}, "values": {"sites": {"Hf1": {"Vzz_1e21_V_per_m2": 9.64, "asymmetry": 0.09, "isotope": "177Hf", "quadrupole_coupling_size_MHz": 786, "highest_NQR_line_MHz": 168}, "Hf2": {"Vzz_1e21_V_per_m2": -6.94, "asymmetry": 0.28, "isotope": "177Hf", "quadrupole_coupling_size_MHz": 566, "highest_NQR_line_MHz": 120}, "Hf3": {"Vzz_1e21_V_per_m2": 11.9, "asymmetry": 0.17, "isotope": "177Hf", "quadrupole_coupling_size_MHz": 967, "highest_NQR_line_MHz": 207}, "Ni": {"Vzz_1e21_V_per_m2": 5.88, "asymmetry": 0.69, "isotope": "61Ni", "quadrupole_coupling_size_MHz": 23.0, "highest_NQR_line_MHz": 12.4}, "N": {"Vzz_1e21_V_per_m2": -0.45, "asymmetry": 0.23, "Vzz_axis": "at 47° to its shortest bond (to Hf)", "isotope": "14N", "quadrupole_coupling_size_MHz": 0.224, "highest_NQR_line_MHz": 0.181}}}, "ground_state": {"method": "r²SCAN", "program": "our DFT code", "energy_above_hull_meV_per_atom": 15, "magnetic_order": "none"}, "notes_on_the_results": {"notes": ["By Löwdin's projections, N's p orbital along the axis of Vzz holds 1.41 electrons, and the two across it 1.40 each on average. These counts move charge from anions to cations, so they compare only between sites with like neighbours, and to about 0.03 electron. In our tests an imbalance of under 0.2 electron followed the gradient poorly.", "At Hf1, Hf2, Hf3 and Ni, a coarser mesh of k-points may change the gradient by up to a quarter, or by 0.04 × 10²¹ V/m² where it is small."]}, "run_times": {"this_property": ["Our DFT code, r²SCAN single point with electric field gradients, 2 runs (9 atoms): 31 s (1,280 k-points) and 66 s (2,940 k-points) on 16 vCPUs (AMD EPYC).", "Our DFT code, r²SCAN single point (9 atoms, 600 k-points): 26 s on 16 vCPUs (AMD EPYC).", "Together these used 33 vCPU-minutes."]}}